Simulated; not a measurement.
{"formula": "V3Ni", "space_group": "Pm-3n", "property": "dilute substitutional solute", "of": {"solute": "Rh"}, "method": {"name": "r²SCAN supercell, relaxed in a fixed cell and corrected for its strain", "program": "dft", "known_error": "In pure non-magnetic metals, plain r²SCAN missed 22 measured heats of solution by 0.13 eV on average and up to 0.5, 32 changes of volume by 0.6 Å³ and up to 3.8, with transition metals' the worst, and 18 bindings with a vacancy by 0.07 eV and up to 0.2, and all three heats at saturation were 0.3 to 0.7 eV too high; no compound was checked; no magnet was checked in this functional."}, "notes": ["One atom of Rh took the place of one of Ni or V in an antiferromagnetic supercell of 64 atoms that repeats every 9.3 Å, and the atoms were relaxed in the fixed cell. Each of three unlike sites was calculated."], "caution": "The crystal's structure or ground state is in some doubt; see the notes after the results.", "values": {"replaces": "Ni", "heat_of_solution_from_its_element_eV": -1.33, "chemical_potential_of_the_replaced_atom_for_that_heat_from_its_element_eV": -0.68, "heat_of_solution_at_saturation_eV": 0.14, "change_of_volume_Å3_per_solute_atom": 3.7}, "structure": {"cell": {"a": 4.641}, "sites": [["V", "6c", 0.25, 0, 0.5], ["Ni", "2a", 0, 0, 0]], "relaxed_in": "r²SCAN", "starting_structure": "a calculated one from the Materials Project"}, "ground_state": {"method": "r²SCAN", "program": "dft", "energy_above_hull_meV_per_atom": 0, "magnetic_order": "antiferromagnetic"}, "notes_on_the_results": {"notes": ["Its heat of solution on Ni is −1.33 eV, counted from fcc Rh (space group Fm-3m), so dissolving it gives off heat. That is for the growth of the host that favours the solute most, with a chemical potential, counted from the element at 0 K, of −0.68 eV for Ni, in equilibrium with elemental V. The heat would be −0.78 eV on V and −0.71 eV on V, in the growth that favours each. So those differences needn't be site preferences. The Rh prefers the site of Ni to that of V by 0.68 eV where the host is grown poorest in Ni, and the site of Ni to that of V by 0.15 eV where it is poorest in V. At saturation the heat on Ni is 0.14 eV, with chemical potentials, counted from the elements at 0 K, of −1.06 eV for Rh and −0.28 eV for Ni, in equilibrium with solid V₃Rh from the Materials Project. The higher the heat at saturation, the less dissolves.", "With the Rh on Ni, relaxing moves the nearest atoms: 12 V by 0.03 Å outwards. The Rh stays on the site, and as nearest neighbours has 12 V at 2.63 Å. By the cell's stress and the host's bulk modulus, each atom of Rh would swell the crystal by 3.7 Å³, or 30% of a mean atom's volume. The Rh has next to no moment.", "On V the Rh would change the volume by +0.5 Å³, and has 10 V at 2.39 to 2.82 Å and 4 Ni at 2.66 Å. On V it would change the volume by +0.4 Å³, and has 10 V at 2.37 to 2.83 Å and 4 Ni at 2.65 Å.", "No site between the atoms was calculated. Each cell was relaxed again after the Rh had been pushed 0.3 Å off its place, so that no symmetry could hold it. That gained no more than 0.02 eV. A lower form may still have been missed. Zero-point motion and the entropy of vibrations are left out.", "The remaining notes are on the crystal's structure and ground state.", "DFT often gives a metal weak moments that the real one lacks, so this one's may not be real."]}, "run_times": {"this_property": ["Choice of a supercell: 3 s on 16 vCPUs (AMD EPYC).", "r²SCAN single point, 14 runs (spin-polarised): from 28 s (8 atoms, 2,048 k-points) to 14 min (64 atoms, 256 k-points) on 16 vCPUs (AMD EPYC), summing to 67 min.", "r²SCAN single point (64 atoms, 256 k-points, spin-polarised): 19 min on 32 vCPUs (Intel Xeon).", "r²SCAN relaxation in a fixed cell, 10 runs (64 atoms, 3×3×3 k-mesh, spin-polarised): from 3.2 min (4 steps) to 16 min (6 steps) on 16 vCPUs (AMD EPYC), summing to 68 min.", "Together these used 46 vCPU-hours.", "Its runs, timed or not, include those on the perfect crystal, but not any shared ones behind its elements' energies and its competing phases."]}}